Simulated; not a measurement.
{"formula": "U2Ta6O19", "space_group": "Cmcm", "property": "refractive index and optical absorption", "method": {"name": "r²SCAN+U by independent particles, moved to HSE06's gap, without excitons, local fields, phonons or spin–orbit coupling", "program": "dft", "known_error": "We have no test on magnets, and in our tests on 54 other crystals with direct gaps over 1.2 eV, it missed the refractive index measured below the gap by 3% on average."}, "notes": ["In a magnet one shift for all transitions is crude, and those within an ion's own shell, which colour many such crystals, are missing. With uranium, spin–orbit coupling could lower the edge by anything from almost nothing to about 1.2 eV, and no value from this spectrum is corrected for that. If p, d or f levels of uranium form a band edge, spin–orbit coupling mixes them, which can brighten a weak or forbidden transition, though not one that parity forbids, and can shrink the spread between polarisations. r²SCAN+U misplaces the f levels of uranium, so the transitions from or to them are unreliable.", "Spin–orbit coupling, which is left out, splits a partly filled f shell, and may change the gap and this spectrum markedly.", "The onsets share the error of HSE06's gap. We have no test on such magnets, and in our tests on four magnetic dioxides of actinides HSE06 missed the measured gap by 0.3 eV on average.", "Coordinates of k are in the reciprocal axes of the conventional cell.", "The remaining notes are on the crystal's structure and ground state.", "The ground state's moments on uranium are the spins alone, without the orbital moments that spin–orbit coupling brings. The real moments on uranium, and their order, may be quite different, or they may vanish.", "An order of f orbitals can distort a crystal far more here than it really does.", "In our tests on UO₂, CeO₂ and CeF₃, the gap in r²SCAN+U was about 1 to 3 eV too narrow (against the measured gaps in Chen and Kaltsoyannis, J. Phys. Chem. C 126, 11426, 2022; Lukens et al., Chemical Science, 2023; and Itoh et al., Journal of Luminescence, 2009).", "With spin–orbit coupling a gap in r²SCAN+U is usually too narrow, so it needn't be nearer the real one than the gap without.", "r²SCAN+U can choose the wrong magnetic order, or give one to a crystal that really has none."], "caution": "The crystal's structure or ground state is in some doubt; see the notes after the results.", "structure": {"cell": {"a": 10.651, "b": 6.525, "c": 19.944}, "sites": [["U", "8e", 0.1686, 0, 0], ["Ta", "8f", 0, 0.1682, 0.1558], ["Ta", "16h", 0.1804, 0.3219, 0.6555], ["O", "4c", 0, 0.1114, 0.25], ["O", "8f", 0, 0.1319, 0.0539], ["O", "8f", 0, 0.297, 0.6582], ["O", "8g", 0.2067, 0.6956, 0.25], ["O", "16h", 0.131, 0.3731, 0.1546], ["O", "16h", 0.1592, 0.0066, 0.6446], ["O", "16h", 0.1923, 0.3091, 0.5562]], "relaxed_in": "r²SCAN+U (U = 1 eV on uranium)", "starting_structure": "a measured one from the Crystallography Open Database"}, "values": {"refractive_index_at_long_wavelengths": 2.19, "electronic_permittivity": 4.78, "refractive_index_at_589_nm": 2.27, "refractive_index_at_589_nm_by_polarisation": {"along a": 2.29, "along b": 2.19, "along c": 2.33}, "birefringence_at_long_wavelengths": 0.103, "birefringence_at_589_nm": 0.138, "abbe_number": null, "onset_of_direct_absorption_at_1_per_μm_eV": 2.48, "onset_above_band_gap_eV": 0.11, "onset_of_direct_absorption_at_10_per_μm_eV": 5.29, "direct_absorption_at_589_nm_per_μm": 0, "efficiency_of_an_ideal_solar_cell_0.5_μm_thick_by_direct_absorption_percent": 11.4}, "ground_state": {"method": "r²SCAN+U", "program": "dft", "energy_above_hull_meV_per_atom": 0, "magnetic_order": "ferromagnetic", "kind_of_order_is_decided_in_this_method": false}, "notes_on_the_results": {"notes": ["Every transition is moved up by 0.95 eV, which makes the least direct gap 2.43 eV, as in HSE06. The band gap in HSE06 is 2.37 eV, and without phonons nothing is absorbed between the two.", "The transition across r²SCAN+U's least direct gap, at the zone-boundary point k = (0.5, 0.5, 0), is forbidden or nearly so: its Kane energy 2|p|²/m is under 0.01 eV. No transition at that point up to 3.0 eV higher has a mean Kane energy of 1 eV.", "Some polarisation reaches 1 per μm at 2.46 eV, and at 2.61 eV all of them do, a spread of 0.15 eV. By axis, it is first reached at 2.51 eV along a, 2.61 eV along b and 2.46 eV along c.", "Up to 9 eV, the mean ε₂, smoothed by 0.1 eV, has peaks of 0.63 at 2.8 eV and 7.1 at 6.2 eV.", "The mean index rises by 0.0875 from 656 to 486 nm, for an Abbe number of 14.5, which doesn't count, since the crystal absorbs at or near those wavelengths.", "Sunlight (AM1.5G) offers 7.9 mA/cm² above the band gap of 2.37 eV, of which a film 500 nm thick on a mirror, with no reflection at its front, absorbs 6.0 by direct transitions. With only the radiative loss of a perfect absorber with that gap, a film's efficiency would be 11.4%.", "The remaining notes are on the crystal's structure and ground state.", "The crystal's relaxation began in space group P6_3/mcm with 54 atoms in the primitive cell, and didn't keep that symmetry.", "One structure of this formula that might lie lower, U₂Ta₆O₁₉ (from the Materials Project, space group P6_3/mcm, with 54 atoms in its primitive cell), went uncalculated, so the energy above the hull may be too low.", "The magnetic order is undecided, since the lowest states are too close to rank with confidence.", "The ground state's band edges weren't searched for again with spin–orbit coupling, so its gap with that may be too wide."]}, "run_times": {"this_property": ["HSE06 single point with band energies, 2 runs (54 atoms, 12 k-points, bands at 3 k-points, spin-polarised): 17 to 22 min each on 32 vCPUs (AMD EPYC).", "PBEsol+U single point, 2 runs (54 atoms, 9 k-points, spin-polarised): 86 s to 4.6 min each on 4 vCPUs (AMD EPYC).", "PBEsol+U search for the lowest filling of the orbitals (54 atoms, 9 k-points, spin-polarised, light settings): 3.5 min on 16 vCPUs (AMD EPYC).", "r²SCAN+U single point with independent-particle optics, 2 runs (54 atoms, 60 k-points, spin-polarised): 11 min (1 k-point for the optics, 176 empty bands) and 2.8 h (260 empty bands, k·p interpolation between the k-points) on 16 vCPUs (AMD EPYC).", "Together these used 71 vCPU-hours."]}}